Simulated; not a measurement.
{"formula": "Th3As4", "space_group": "I-43d", "property": "dielectric response", "method": {"name": "r²SCAN perturbation theory for the field, and r²SCAN+rVV10 finite displacements for the vibrations, at 0 K", "program": "dft", "known_error": "In our tests against measurements, in r²SCAN, electronic permittivities of main-group and closed-shell compounds were typically 4% too high (65 crystals), and static ones from 20 to 40 were 16% off (20, mostly measured at room temperature)."}, "notes": ["In our tests on crystals that have gaps under 1.5 eV and no Pb or Bi, the electronic permittivity was up to 40% off.", "The indices and the reflectance, at normal incidence, hold well below the gap and above the vibrations, and the polarisability is by Clausius and Mossotti's relation.", "Tensors have x along a and y in the plane of a and b, and a Born tensor is that of the atom at its site's listed position, with a row for each direction of the field.", "The listed frequencies are harmonic, at Γ and transverse, with each degenerate set given once. Stability away from Γ wasn't calculated.", "The static permittivity is for a cell that keeps its shape, so it leaves out any part from a piezoelectric strain.", "The values leave out spin–orbit coupling.", "The remaining notes are on the crystal's structure and ground state.", "With spin–orbit coupling a gap in r²SCAN+rVV10 is usually too narrow, so it needn't be nearer the real one than the gap without."], "caution": "Some of these results are doubtful; see the notes after them.", "values": {"static_permittivity": 33.3, "electronic_permittivity": 19.9, "ionic_permittivity": 13.4, "refractive_index": 4.46, "principal_refractive_indices": [4.465, 4.465, 4.465], "birefringence": 0.0, "reflectance_below_the_gap": 0.402, "electronic_polarisability_Å3_per_formula_unit": 36.0, "static_permittivity_tensor": [[33.3, 0, 0], [0, 33.3, 0], [0, 0, 33.3]], "electronic_permittivity_tensor": [[19.9, 0, 0], [0, 19.9, 0], [0, 0, 19.9]], "born_charges_e": [{"site": "Th", "mean": 5.14, "tensor": [[5.31, 0, 0], [0, 5.06, -0.32], [0, 0.32, 5.06]]}, {"site": "As", "mean": -3.86, "tensor": [[-3.86, -0.46, -0.03], [-0.03, -3.86, -0.46], [-0.46, -0.03, -3.86]]}], "infrared_active_frequencies_cm-1": [77, 119, 144, 158, 161], "permittivity_that_each_adds": [0.01, 0.35, 1.78, 8.25, 2.96], "other_optical_frequencies_cm-1": [83, 85, 100, 103, 142, 143, 164, 177, 182, 185, 194], "highest_polar_longitudinal_frequency_cm-1": 202}, "structure": {"cell": {"a": 8.872}, "sites": [["Th", "12a", 0.375, 0, 0.25], ["As", "16c", 0.0782, 0.0782, 0.0782]], "relaxed_in": "r²SCAN+rVV10", "starting_structure": "a calculated one from the Materials Project"}, "ground_state": {"method": "r²SCAN+rVV10", "program": "dft", "energy_above_hull_meV_per_atom": 0, "magnetic_order": "none"}, "notes_on_the_results": {"notes": ["The least direct gap is only 0.61 eV in r²SCAN+rVV10, whose gaps are usually too narrow, so the electronic permittivity and the figures that grow with it may be too large. In our tests r²SCAN's ε∞ was 7% above measurement in GaAs, but 29% in Cu₂O, whose band edge has d states.", "Of the 13.4 that the ions add to the mean permittivity, 8.25 comes from the vibration at 158 cm⁻¹ (kinetic energy 72% As and 28% Th), 2.96 from that at 161 cm⁻¹ (90% As) and 1.78 from that at 144 cm⁻¹ (85% As and 15% Th). The lowest vibration that adds 0.1 or more is at 119 cm⁻¹ (81% Th and 19% As), and adds 0.35. The polar vibrations' mean frequency, weighted by what each adds and taken over inverse squares, is 155 cm⁻¹.", "The lowest optical vibration's kinetic energy is 96% Th, and the highest one's 97% As.", "The remaining notes are on the crystal's structure and ground state.", "At its size, the gap in r²SCAN+rVV10 is typically 20 to 40% too narrow, by our tests, and can be under half the real one."]}, "run_times": {"this_property": ["r²SCAN+rVV10 finite-difference Γ-point phonons with their ground state (14 atoms, 5×5×5 k-mesh): 89 s on 16 vCPUs (AMD EPYC).", "r²SCAN DFPT permittivity and Born charges with their ground state (14 atoms, 5×5×5 k-mesh, further k-points of its own for the field's response): 34 s on 16 vCPUs (AMD EPYC).", "Together these used 33 vCPU-minutes."]}}